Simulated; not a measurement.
{"formula": "K3Sb(NO3)3F3", "space_group": "Cmc2_1", "property": "elastic stiffness", "method": {"name": "r²SCAN, from the stresses under small strains with the atoms relaxed, at 0 K", "program": "dft", "known_error": "In our tests of r²SCAN on semiconductors and insulators without moments, the bulk modulus was typically 6% from the measured one (167 crystals), and the shear modulus 4%, mostly too high (57)."}, "notes": ["The values leave out spin–orbit coupling.", "The remaining notes are on the crystal's structure and ground state.", "The gap in r²SCAN is typically 20 to 30% too narrow, by our tests."], "caution": "Some of these results are doubtful; see the notes after them.", "structure": {"cell": {"a": 11.363, "b": 13.875, "c": 7.232}, "sites": [["K", "4a", 0, 0.0998, 0], ["K", "8b", 0.2074, 0.323, 0.2771], ["Sb", "4a", 0, 0.3658, 0.8442], ["N", "4a", 0, 0.2008, 0.4794], ["N", "8b", 0.2375, 0.0533, 0.2589], ["O", "4a", 0, 0.2188, 0.3091], ["O", "8b", 0.0955, 0.1935, 0.5641], ["O", "8b", 0.1493, 0.0003, 0.2518], ["O", "8b", 0.18, 0.4686, 0.8707], ["O", "8b", 0.2465, 0.1258, 0.1593], ["F", "4a", 0, 0.4214, 0.0904], ["F", "8b", 0.1148, 0.2724, 0.9477]], "relaxed_in": "r²SCAN", "starting_structure": "a calculated one from the Materials Project"}, "values": {"bulk_modulus_GPa": null, "shear_modulus_GPa": null, "young_modulus_GPa": null, "poisson_ratio": null, "elastically_stable": null, "elastic_constants_GPa": null, "density_g_per_cm3": 2.81}, "ground_state": {"method": "r²SCAN", "program": "dft", "energy_above_hull_meV_per_atom": 52, "magnetic_order": "none"}, "notes_on_the_results": {"notes": ["A strain of about 1% moves atoms by up to 0.59 Å, too far for the stresses to be taken as linear in it, so there are no reliable elastic constants. The crystal is very soft along that motion, or unstable. Atoms of the site O2, counting that element's sites in the structure's order, move furthest, one of them roughly along [101], under the strain ε₃ = +1%, ε₆ = −1.5% (x along a and y in the plane of a and b).", "A linear fit to the stresses all the same gives, in GPa, C₁₁ = 41.7, C₁₂ = 17.2, C₁₃ = 13.3, C₂₂ = 34.6, C₂₃ = 12.9, C₃₃ = 27.7, C₄₄ = 6.0, C₅₅ = 3.3, C₆₆ = −2.4 (atoms relaxed under strains of about 1%, x along a and y in the plane of a and b). By those the crystal would be mechanically unstable, but such a fit can't show that it is. These numbers may be far off, and don't count as results."]}, "run_times": {"this_property": ["r²SCAN relaxation in a fixed cell for the elastic constants, 6 runs (38 atoms, 36 k-points): from 35 s (7 steps) to 3.6 min (11 steps) on 16 vCPUs, summing to 15 min."]}}